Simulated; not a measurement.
{"formula": "TlAgHfCl6", "space_group": "P-31c", "property": "relaxed structure and formation energy", "method": {"name": "r²SCAN+rVV10", "program": "our DFT code"}, "notes": ["The values with spin–orbit coupling rest on a further run, with no atom moved. All the others leave it out. In our tests on six compounds, our DFT code and VASP differed by 0.01 eV per atom on average in the coupling's effect on the formation energy.", "The hull is built from a list of measured and predicted phases of these elements, in the same method. Most of those were relaxed by a learned potential and then loosely by DFT, which in a few left the potential's cell as it was.", "In our tests the cohesive energies of 22 transition metals missed by 0.4 eV per atom on average, and a compound carries its elements' errors in proportion.", "Without spin–orbit coupling, which lowers free atoms of Tl, Pb, Bi and Po, the cohesive energy is too high.", "The formation energy is relative to hcp Tl, fcc Ag, hcp Hf and Cl₂ molecules.", "Our list of phases has no other structure of this formula, so none was compared.", "r²SCAN+rVV10 puts Cu's and Ag's filled d levels too high, so such a compound's gap is typically 1 to 2 eV too narrow, and can close.", "With spin–orbit coupling a gap in r²SCAN+rVV10 is usually too narrow, so it needn't be nearer the real one than the gap without."], "caution": "Some of these results are doubtful; see the notes after them.", "values": {"formation_energy_eV_per_atom": -1.63, "energy_above_hull_meV_per_atom": 46, "cohesive_energy_eV_per_atom": 3.86, "band_gap_eV": 2.98, "gap_is_direct": false, "least_direct_gap_eV": 3.12, "density_g_per_cm3": 4.45, "volume_Å3_per_atom": 29.17, "magnetic_order": "none", "formation_energy_with_spin_orbit_eV_per_atom": -1.607, "band_gap_with_spin_orbit_eV": 2.88, "least_direct_gap_with_spin_orbit_eV": 3.01, "dimensions_of_bonding": 3, "is_polar": false, "nearest_neighbours_Å": {"Hf–Cl": 2.46, "Ag–Cl": 2.74, "Tl–Cl": 3.14}, "neighbours": {"Tl": "6 Cl at 3.14 Å [TlCl₆ octahedron]", "Ag": "6 Cl at 2.74 Å [AgCl₆ octahedron, angles 75 to 96°]", "Hf": "6 Cl at 2.46 Å [HfCl₆ octahedron, angles 86 to 96°]", "Cl": "1 Hf at 2.46 Å, 1 Ag at 2.74 Å (Hf–Cl–Ag 99°) and 1 Tl at 3.14 Å"}, "shortest_distances_of_other_pairs_Å": {"Ag–Hf": 3.97}, "lowest_mixture_of_other_formulas": [{"formula": "Ag2HfCl6", "space_group": "P2_1/c", "share_of_atoms": 0.5, "formation_energy_eV_per_atom": -1.516, "structure_is_from": "Alexandria"}, {"formula": "Tl2HfCl6", "space_group": "P2_1/c", "share_of_atoms": 0.5, "formation_energy_eV_per_atom": -1.836, "structure_is_from": "Alexandria"}], "energy_above_that_mixture_meV_per_atom": 46}, "structure": {"cell": {"a": 6.877, "c": 12.821}, "sites": [["Tl", "2b", 0, 0, 0], ["Ag", "2c", "1/3", "2/3", 0.25], ["Hf", "2d", "2/3", "1/3", 0.25], ["Cl", "12i", 0.0308, 0.3912, 0.6378]], "relaxed_in": "r²SCAN+rVV10", "before_relaxation": {"source": "a calculated one from the Alexandria database", "space_group": "P-31c", "cell": {"a": 6.977, "c": 13.538}, "sites": [["Tl", "2b", 0, 0, 0], ["Ag", "2c", "1/3", "2/3", 0.25], ["Hf", "2d", "2/3", "1/3", 0.25], ["Cl", "12i", 0.0352, 0.3901, 0.6439]]}}, "notes_on_the_results": {"notes": ["A learned potential took the relaxation's first steps, and DFT finished it. Its relaxation looked for no distortion of lower symmetry, except any that an order of spins or orbitals brings. A separate calculation of its harmonic phonons, in the same method, gave an imaginary mode. That may mean that the crystal would distort at 0 K. These values are for the structure as given.", "Through its 6 Cl, Tl shares corners with 6 Ag and 6 Hf. Through its 6 Cl, Ag shares edges with 3 Hf, and corners with 6 Tl. Through its 6 Cl, Hf shares edges with 3 Ag, and corners with 6 Tl.", "No moments survive from a start with parallel spins.", "The band gap is indirect, from a point near k = (0.33, 0.33, 0.29) to M. The least direct gap lies at M. Here k is in the reciprocal axes of the conventional cell."], "on_the_method": {"known_error": "On compounds with a large volume per atom in our tests, it missed measured formation enthalpies by 0.06 eV per atom and volumes by 1.7% on average. Its competing phases and elements may have used any of our builds. Put on one zero, their energies agreed within 0.13 meV per atom in nine of ten, but about one magnetic run in fifty ended in another state."}}, "run_times": {"relaxation_and_ground_state": ["The learned potential PET-MAD, first guess at the structure, which DFT may not use (18 atoms): 23 s on 4 vCPUs (AMD EPYC).", "Our DFT code, r²SCAN+rVV10 single point, 2 runs (18 atoms): 14 s (18 k-points) and 36 s (32 k-points, spin-polarised) on 4 vCPUs (Intel Xeon).", "Our DFT code, r²SCAN+rVV10 relaxation, 3 runs (18 atoms): from 10 s (75 k-points, 2 steps) to 27 s (32 k-points, 8 steps) on 16 vCPUs, summing to 49 s.", "Our DFT code, r²SCAN+rVV10 single point with band energies, 2 runs (18 atoms, 32 k-points): 12 s (bands at 12 k-points) and 13 s (bands at 26 k-points) on 16 vCPUs (Intel Xeon).", "Our DFT code, r²SCAN+rVV10+SOC single point with band energies, 2 runs (18 atoms, 18 k-points): 26 s (with a search for the band edges over many further k-points) and 28 s (bands at 10 k-points) on 16 vCPUs (Intel Xeon).", "Together these used 39 vCPU-minutes."]}}